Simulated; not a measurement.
{"formula": "Nb3GaC2", "space_group": "P6_3/mmc", "property": "orbital make-up of the electronic states", "method": {"name": "r²SCAN, with Löwdin's projections of the states", "program": "our DFT code", "known_error": "In our tests on 61 crystals, our DFT code and VASP agreed within 0.05 eV on a centre and 1 point on a share nine times in ten, but another choice of orbitals often changes a share by 10 to 60% of itself, and typically moves a centre by 0.1 eV, or by 0.3 for an early metal's d and 0.7 for a metal's p."}, "notes": ["Our DFT code projects the states on free atoms' orbitals, made orthogonal by Löwdin's method, and our own script averages over energy, so counts and shares are approximate.", "A shell's centre is the mean energy of the middle 80% of its filled states, over all its element's atoms, and its marks are the means around their 10% and 90% points. Its count includes its share of the bonds, so a formally empty shell has one too.", "Energies are from the Fermi level, and states are counted down to −17 eV. A shell may have gaps between its marks, so its centre is a mean and needn't be a level. Weight in a distant band can pull a mark far out, and the centre too.", "Densities of states are of both spins, and are converged to about 5%, except beside narrow peaks and in dips. Those at the Fermi level are averaged over about 0.1 eV, so beside a steep edge they take in its tail.", "The rest of the states lies in shells that aren't named, such as most elements' outer s, or in no orbital, as between the atoms. Most metals' empty p shells aren't projected on, so their neighbours' counts and shares take in part of that weight."], "structure": {"cell": {"a": 3.122, "c": 18.967}, "sites": [["Nb", "2a", 0, 0, 0], ["Nb", "4f", "1/3", "2/3", 0.1348], ["Ga", "2b", 0, 0, 0.25], ["C", "4f", "1/3", "2/3", 0.5696]], "relaxed_in": "r²SCAN", "starting_structure": "a calculated one from the Open Quantum Materials Database"}, "values": {"filled_shells": {"Nb 4d": {"electrons_per_atom": 4.0, "centre_eV": -3.64, "lower_mark_eV": null, "upper_mark_eV": -0.8}, "Ga 4s": {"electrons_per_atom": 1.1, "centre_eV": -6.5, "lower_mark_eV": -8.9, "upper_mark_eV": -3.5}, "Ga 4p": {"electrons_per_atom": 2.1, "centre_eV": -3.07, "lower_mark_eV": -7.3, "upper_mark_eV": -1.4}, "C 2p": {"electrons_per_atom": 3.2, "centre_eV": -4.63, "lower_mark_eV": -6.2, "upper_mark_eV": -2.5}}, "states_at_the_fermi_level_per_eV_per_atom": 0.26, "mean_states_per_eV_per_atom_in_ranges_from_the_fermi_level": {"−1.5 to 0 eV": 0.34, "−0.3 to 0 eV": 0.31, "0 to 0.3 eV": 0.21, "0 to 1.5 eV": 0.47}, "shares_at_the_fermi_level_percent": {"Nb 4d": 74, "C 2p": 20, "Ga 4p": 3, "Ga 4s": 1, "the rest": 3}, "states_at_the_fermi_level_per_eV_per_atom_of_its_element": {"Nb 4d": 0.38, "Ga 4s": 0.009, "Ga 4p": 0.051, "C 2p": 0.15}}, "ground_state": {"method": "r²SCAN", "program": "our DFT code", "energy_above_hull_meV_per_atom": 0, "magnetic_order": "none"}, "notes_on_the_results": {"notes": ["Part of Nb 4d lies far down, among the s bands, which pull its lower mark down to −8.7 eV, so that isn't given as a value.", "Within 1.5 eV of the Fermi level the density of states, per eV and atom and averaged over about 0.1 eV, is highest (0.91) at the upper end of that range. Within 1.5 eV of the Fermi level it is lowest (0.20) at +0.10 eV."]}, "run_times": {"this_property": ["Our DFT code, r²SCAN single point with density of states (12 atoms, 507 k-points, 2,304-point k-mesh for the density of states): 15 s on 16 vCPUs (AMD EPYC)."]}}